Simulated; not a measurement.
{"material": "amorphous Hf₅₀La₃₉Al₁₁ oxynitride with 13% N", "nominal_atomic_percent": {"Al": 4.16, "Hf": 18.92, "La": 14.75, "N": 8.08, "O": 54.09}, "how_its_cells_were_made": "The learned potential PET-MAD-S 1.6 cooled 6 melts of about 99 atoms (starting temperature 4300 to 4500 K) at 95 to 98 K/ps, with its pressure corrected to DFT's, to 45% of their starting temperature, and then to 300 K in a few ps. VASP, in r²SCAN+rVV10 without spin, then relaxed each glass's atoms and volume at 0 K. Springs kept the hot anions from pairing. So fast a quench leaves more disorder than a real glass has, and the composition may really crystallise or unmix.", "cells": 6, "density": {"method": "The volume that VASP's r²SCAN+rVV10 gave after the learned potential's quench.", "known_error": "It was 4% from the measured density (root mean square) in 45 oxide glasses and dense films.", "g_per_cm3": 7.62}, "thermal_conductivity": {"method": "Calculated by the harmonic theory of Allen and Feldman, in r²SCAN+rVV10 without spin, by our plane-wave PAW DFT code. That relaxed each cell's atoms again at its volume, to 0.003 eV/Å, and found its force constants by perturbation theory, at 500 eV and Γ. They were interpolated to 4×4×4 wavevectors, with the long-ranged forces of the Born charges. A mode's diffusivity sums its couplings to the others by the heat flux, and we gave that sum's delta function a Gaussian's standard deviation of 0.98 to 1 meV, which is four spacings of the lower half of the modes. The modes have Bose–Einstein statistics, and the structure is frozen at every temperature. Anharmonicity, the long free paths of sound waves, any electrons' heat and a film's interfaces are left out.", "known_error": "It usually reads low, and it failed its check on films. For about 55 bulk oxide glasses at room temperature, it gave a median 0.8 of the measured value, and 0.65 to 1.1 for eight in ten. About a quarter of those were measured as diffusivities, which we multiplied by our own heat capacities. For 19 oxide and nitride films the median was 0.8 too, but that range was 0.5 to 1.6, and it predicted the changes between one laboratory's films no better than assuming none. In–Zn and In–Ga–Zn oxides read 0.45 to 0.75, and no oxide of Hf or Zr could be checked. Other temperatures are nearly unchecked, and the cold values can be much lower still, as Si₃N₄'s was at 100 K.", "numerical_tests": "In tests on three to fourteen oxide cells each, other k-points, a higher cutoff or HSE06 moved the value at 300 K by under 2%. Twice the atoms moved Al₂O₃'s by 2%, and SiO₂'s by −1 ± 8%. VASP's force constants, with our own sum, agreed within 3% in two cells.", "cautions": ["Some of these results are doubtful; see the notes after them."], "at_300_k_w_per_m_k": 0.753, "its_standard_error_over_the_cells": 0.005, "by_cell_at_300_k_w_per_m_k": {"1": 0.749, "2": 0.744, "3": 0.74, "4": 0.755, "5": 0.777, "6": 0.754}, "thermal_diffusivity_at_300_k_mm2_per_s": 0.33, "by_temperature_w_per_m_k": {"100 K": 0.398, "150 K": 0.535, "200 K": 0.634, "250 K": 0.704, "300 K": 0.753, "400 K": 0.813, "500 K": 0.846, "600 K": 0.865}, "notes_on_the_results": {"cautions": ["In cells 2 and 5, some interpolated modes away from Γ are imaginary, and are left out."]}}, "minimum_thermal_conductivity": {"method": "Cahill and Pohl's formula, for comparison, with the speeds of sound from Voigt's averages of VASP's r²SCAN+rVV10 elastic constants. For those a learned potential proposed how the ions follow a strain.", "known_error": "For about 75 oxides and nitrides, the value at 300 K was a median 1.0 times the measured one, and 0.7 to 1.6 for eight in ten. Such cells' Young's moduli average about a fifth under the measured ones, so the speeds are probably a tenth low.", "longitudinal_and_transverse_speeds_km_per_s": [4.65, 2.38], "at_300_k_w_per_m_k": 0.82, "at_high_temperature_w_per_m_k": 0.89}, "thermodynamics": {"method": "Our harmonic sums over the same r²SCAN+rVV10 modes of our DFT code, at constant volume.", "known_error": "They weren't checked against measurements. They leave out anharmonicity, expansion, the glass transition and the configurational entropy.", "heat_capacity_j_per_g_k": {"100 K": 0.137, "150 K": 0.197, "200 K": 0.243, "250 K": 0.276, "300 K": 0.299, "400 K": 0.329, "500 K": 0.346, "600 K": 0.356}, "vibrational_entropy_at_300_k_j_per_k_and_mole_of_atoms": 22.3, "zero_point_energy_mev_per_atom": 62.7}, "vibrations": {"method": "Our sums over the same harmonic r²SCAN+rVV10 modes and Allen–Feldman diffusivities of our DFT code, with the cells pooled. A participation ratio is 1 where all atoms share a mode's energy equally.", "known_error": "They weren't checked against measurements. In four cells of various glasses, VASP's wavenumbers agreed within about 5 cm⁻¹ (root mean square). So small a cell describes the lowest band poorly, and overstates a localised mode's participation ratio.", "columns": ["per cent of the modes", "their mean diffusivity in mm²/s", "per cent of the conductivity at 300 K", "their mean participation ratio at Γ", "per cent of the infrared intensity at Γ, by the Born charges of every cell"], "by_wavenumber_per_cm": {"0 to 50": [2.6, 0.706, 7.2, 0.17, 0.3], "50 to 100": [10.0, 0.459, 17.6, 0.25, 1.4], "100 to 150": [11.7, 0.377, 16.5, 0.27, 2.7], "150 to 200": [9.7, 0.295, 10.4, 0.32, 5.0], "200 to 250": [7.7, 0.222, 6.0, 0.33, 8.3], "250 to 300": [7.3, 0.275, 6.7, 0.32, 14.3], "300 to 350": [7.5, 0.309, 7.4, 0.32, 14.8], "350 to 400": [6.8, 0.324, 6.6, 0.33, 10.8], "400 to 450": [6.7, 0.308, 5.7, 0.31, 9.8], "450 to 500": [6.4, 0.299, 4.9, 0.3, 8.8], "500 to 550": [5.8, 0.297, 4.0, 0.27, 6.3], "550 to 600": [4.4, 0.291, 2.7, 0.26, 4.5], "600 to 650": [3.4, 0.276, 1.8, 0.22, 3.4], "650 to 700": [3.1, 0.226, 1.2, 0.19, 2.7], "700 to 750": [2.8, 0.144, 0.6, 0.13, 2.5], "750 to 800": [2.1, 0.122, 0.4, 0.09, 2.0], "800 to 850": [1.5, 0.063, 0.1, 0.05, 1.4], "850 to 900": [0.4, 0.031, 0.0, 0.02, 0.6], "900 to 950": [0.1, 0.08, 0.0, 0.02, 0.3]}}, "dielectric_response": {"method": "Perturbation theory in r²SCAN+rVV10 by our DFT code, on a shifted 2×2×2 mesh, with the ions' part from the harmonic modes at Γ. One soft mode can dominate that part in a cell, so these are medians over every cell.", "known_error": "These weren't themselves checked against measurements. In 356 oxide cells both constants were a median 2% above those of a method in VASP, whose static constant erred by about 25% against measured oxides. That one was 1.6 to 1.8 times too high for five of nine films with much La or Zr, and only 0.4 to 0.6 of the four highest measured constants, those of Nb₂O₅, SrTa₂O₆, LaLuO₃ and a bismuth borate.", "electronic_dielectric_constant": 4.5, "static_dielectric_constant": 23.7, "mean_born_charges_e": {"Al": 2.81, "Hf": 4.68, "La": 4.19, "N": -3.07, "O": -2.53}}, "run_times": ["r²SCAN+rVV10 relaxation, perturbation theory with a field and Allen–Feldman sums in our DFT code, 6 runs (98 to 103 atoms): 844 to 949 s each on 16 vCPUs (AMD EPYC)."]}